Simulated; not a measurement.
{"formula": "MgV3O(PO4)3", "space_group": "P2_1", "property": "orbital make-up of the electronic states", "method": {"name": "r²SCAN+U (U = 1 eV on V), with Löwdin's projections of the states", "program": "our DFT code", "known_error": "In our tests on eleven compounds of Cr to Ni, VASP's U, which acts on other orbitals than our DFT code's, gave the d states 1 to 9 points more of the valence edge, in one made the lowest empty state another band's, and moved the d states' centre up by up to 0.4 eV and the anion's p down by up to 0.6 in the five where those were compared, while another choice of orbitals often changes a share by 10 to 60% of itself."}, "notes": ["Our DFT code projects the states on free atoms' orbitals, made orthogonal by Löwdin's method, and our own script averages over energy, so counts and shares are approximate.", "A shell's centre is the mean energy of the middle 80% of its filled states, over all its element's atoms, and its marks are the means around their 10% and 90% points. Its count includes its share of the bonds, so a formally empty shell has one too.", "What a shell has below the lowest energy that is counted, as in the 2s bands of N, O and F, is left out, so its count can be short.", "Energies are from the valence-band top, and states are counted down to −12 eV. A shell may have gaps between its marks, so its centre is a mean and needn't be a level. Weight in a distant band can pull a mark far out, and the centre too.", "The U lowers the filled states of the shell that it acts on and raises the empty ones, so these figures depend on its size.", "The shares of the highest filled and the lowest empty state are means over any states that are degenerate with them. Those within 0.3 eV can differ, since a flatter band nearby can outweigh that state.", "The rest of the states lies in shells that aren't named, such as most elements' outer s, or in no orbital, as between the atoms. Most metals' empty p shells aren't projected on, so their neighbours' counts and shares take in part of that weight.", "The remaining notes are on the crystal's structure and ground state.", "In our tests on oxides, the gap in r²SCAN with a U missed measured ones by 0.5 eV on average, and was about as often too wide as too narrow.", "r²SCAN+U can choose the wrong magnetic order, or give one to a crystal that really has none.", "With a U, an order of the d orbitals can distort a crystal far more than it really does."], "caution": "The crystal's structure or ground state is in some doubt; see the notes after the results.", "structure": {"cell": {"a": 7.335, "b": 6.264, "c": 10.598, "beta": 100.33}, "sites": [["Mg", "2a", 0.1201, 0, 0.1444], ["V", "2a", 0.1371, 0.0008, 0.7993], ["V", "2a", 0.2726, 0.5031, 0.4465], ["V", "2a", 0.4994, 0.2529, 0.0006], ["P", "2a", 0.1924, 0.5024, 0.1222], ["P", "2a", 0.2234, 0.5014, 0.7694], ["P", "2a", 0.2768, 0.0025, 0.5185], ["O", "2a", 0.0036, 0.9974, 0.9607], ["O", "2a", 0.0968, 0.6873, 0.797], ["O", "2a", 0.098, 0.3154, 0.798], ["O", "2a", 0.1504, 0.5059, 0.258], ["O", "2a", 0.1544, 0.0024, 0.6207], ["O", "2a", 0.2315, 0.1988, 0.4317], ["O", "2a", 0.2315, 0.8073, 0.4309], ["O", "2a", 0.2773, 0.5021, 0.6399], ["O", "2a", 0.2894, 0.7138, 0.0998], ["O", "2a", 0.2923, 0.2913, 0.103], ["O", "2a", 0.3727, 0.0059, 0.9106], ["O", "2a", 0.3991, 0.5023, 0.8765], ["O", "2a", 0.4821, 0.0027, 0.5848]], "relaxed_in": "r²SCAN+U (U = 1 eV on V)", "starting_structure": "a calculated one from the Alexandria database"}, "values": {"filled_shells": {"V 3d": {"electrons_per_atom": 3.1, "centre_eV": -2.51, "lower_mark_eV": -7.0, "upper_mark_eV": -0.2}, "P 3p": {"electrons_per_atom": 1.0, "centre_eV": -7.29, "lower_mark_eV": -8.4, "upper_mark_eV": -4.5}, "O 2p": {"electrons_per_atom": 5.1, "centre_eV": -5.0, "lower_mark_eV": -8.3, "upper_mark_eV": -2.7}}, "shares_within_0.3_eV_of_the_valence_band_top_percent": {"V 3d": 76, "O 2p": 21, "P 3p": 1, "the rest": 2}, "shares_within_0.3_eV_of_the_conduction_band_bottom_percent": {"V 3d": 90, "O 2p": 8, "P 3p": 1, "the rest": 1}, "shares_of_the_highest_filled_state_percent": {"V 3d": 72, "O 2p": 25, "the rest": 3}, "shares_of_the_lowest_empty_state_percent": {"V 3d": 93, "O 2p": 6, "the rest": 1}, "other_spins_edge_below_the_valence_band_top_eV": 1.94, "other_spins_edge_above_the_conduction_band_bottom_eV": 1.57, "top_and_bottom_have_opposite_spins": false}, "ground_state": {"method": "r²SCAN+U", "program": "our DFT code", "energy_above_hull_meV_per_atom": 61, "magnetic_order": "ferromagnetic", "kind_of_order_is_decided_in_this_method": false}, "notes_on_the_results": {"notes": ["The remaining notes are on the crystal's structure and ground state.", "The crystal's structure is within 0.1 Å of space group P2_1/m.", "The crystal's relaxation began in space group P2_1/m with 40 atoms in the primitive cell, and didn't keep that symmetry.", "The magnetic order is undecided, since the lowest states are too close to rank with confidence.", "The electrons with a U may settle in several states, and this is the lowest that a search found in this cell."]}, "run_times": {"this_property": ["Our DFT code, r²SCAN+U single point with density of states (40 atoms, 60 k-points, 432-point k-mesh for the density of states, spin-polarised): 13 min on 16 vCPUs (AMD EPYC)."]}}